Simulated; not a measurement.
{"formula": "Ca3BN3", "space_group": "P4/mmm", "property": "point defect", "of": {"defect": "S on N's site", "site": ["N", "1c", 0.5, 0.5, 0]}, "method": {"name": "HSE06 supercell at one k-point, with the atoms held where r²SCAN left them after a search in PBEsol, and corrected for its size", "program": "VASP 6.6.1, with our DFT code for the band gap and the permittivities, and pydefect 0.10.1 for the correction", "known_error": "Twenty donors' levels were 0.13 eV from measured ones on average, but the eight deeper than 0.1 eV were 0.3 off and the worst 1.2."}, "notes": ["Charges from +1 to −1 were calculated, in a supercell of 56 atoms whose images lie 10.0 Å apart. There, at one mean-value k-point, away from Γ, VASP relaxed twelve defect structures with PBEsol, and then, with r²SCAN, the best at each charge that the defect held. A relaxation stops, often at its first step in the second functional, once it is predicted to gain under 4 meV more in the first or 8 meV in the second, and that gain is counted. One that runs out of steps may have up to 50 meV left. The size correction (after Kumagai and Oba) uses a static permittivity of 14.7 to 16.2 by axis. Of two sites it is on the one that is lowest at a charge of +1, by 3.08 eV in PBEsol. Its other charges were started only there, and on another site its levels may differ.", "Only the nearest neighbours are listed, so longer bonds may be left out.", "A shallow level's depth isn't the hybrid's own, since the model takes its mass and permittivity from the study in r²SCAN."], "structure": {"cell": {"a": 3.548, "c": 8.108}, "sites": [["Ca", "1a", 0, 0, 0], ["Ca", "2h", 0.5, 0.5, 0.2771], ["B", "1b", 0, 0, 0.5], ["N", "1c", 0.5, 0.5, 0], ["N", "2g", 0, 0, 0.334]], "relaxed_in": "r²SCAN", "starting_structure": "a measured one from the Crystallography Open Database"}, "values": {"host_band_gap_eV": 1.33, "stable_charges": [1, 0], "transition_levels": [{"charges": "+1/0", "above_valence_band_eV": 1.3, "below_conduction_band_eV": 0.02, "kind": "shallow donor"}]}, "ground_state": {"method": "r²SCAN", "program": "our DFT code", "energy_above_hull_meV_per_atom": 0, "magnetic_order": "none"}, "notes_on_the_results": {"notes": ["VASP then ran HSE06 on three of the defect's structures and on the perfect cell, with the atoms held. Those are the states that were stable in r²SCAN or might become so, and the hybrid hasn't tested any other charge. The valence-band top is the perfect cell's highest level, moved by r²SCAN's step from its k-point to the true top, and the gap of 1.3 eV is HSE06's by our DFT code.", "As the Fermi level rises through the gap, the defect's charge goes from +1 to 0. (+1/0) is shallow: no deeper state of its electron was found, and a hydrogen-like model with a calculated band mass of 0.4 free-electron masses binds it by roughly 0.022 eV. No negative state was found to be stable in the gap (though the crossing (+1/−1) lies only 0.20 eV inside the conduction band).", "Counting from the valence-band top, the study from r²SCAN's energies, in the same gap, has (+1/0) shallow, about 0.022 eV from the conduction-band bottom by a hydrogen-like model.", "At a charge of +1, it has 6 Ca at 2.56 to 2.68 Å, where N had 6 Ca at 2.25 to 2.51 Å.", "At a charge of −1 the extra electrons spread widely from each of the search's usual starting structures that settled in PBEsol, whose conduction band lies too low. So four distorted starting structures were relaxed again at a k-point where that band lies 0.30 eV higher. The lowest structure that kept those electrons localised was relaxed in r²SCAN at the usual k-point, and kept them there too.", "The remaining notes are on the crystal's structure and ground state.", "At its size, the gap in r²SCAN is typically 20 to 40% too narrow, by our tests, and can be under half the real one."]}, "run_times": {"this_property": ["Our DFT code, r²SCAN single point (7 atoms, 100 k-points): 6 s on 4 vCPUs (AMD EPYC).", "Our DFT code, HSE06 single point (7 atoms, 144 k-points): 15 s on 16 vCPUs (AMD EPYC).", "Our DFT code, r²SCAN single point with band energies (7 atoms, 216 k-points, bands at 4 k-points): 6 s on 4 vCPUs (AMD EPYC).", "Our DFT code, r²SCAN DFPT Γ-point phonons, permittivity and Born charges with their ground state (7 atoms, 216 k-points, further k-points of its own for the field's response): 26 s on 16 vCPUs (AMD EPYC).", "pydefect, finite-size charge corrections, 14 runs: 2 to 3 s each on 4 vCPUs (AMD EPYC), summing to 37 s.", "Its runs, timed or not, include those on the perfect crystal, and the semilocal search for the defect's structures."]}}